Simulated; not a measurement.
{"formula": "RaMn2F6", "space_group": "P-31m", "property": "magnetocrystalline anisotropy and orbital moments", "method": {"name": "r²SCAN with spin–orbit coupling, in the projected form, by second variation", "program": "dft", "known_error": "On insulators with first-row d³ or high-spin d⁵ ions in our tests, it missed the measured anisotropy by up to 0.35 meV per magnetic atom. On eight of those in the DFT code, second variation missed by up to 0.13 meV, which was half of that crystal's measured value, and gave the wrong sign for one with a tiny anisotropy. r²SCAN has no unique form for spins that can tilt. On 60 random magnets with small cells, in the DFT code but with older PAW data and coarser k-meshes, the spin–orbit part in its multicollinear form, which we trust less, differed from the projected form's by a median of 21%, and had the other sign for 6. In the projected form, second variation came within 10% of self-consistent runs for 56 of the 58 of those that had both."}, "notes": ["These values belong to the calculated collinear order, which may well not be the real one, and another order would have others.", "The anisotropy is for 0 K, and includes the dipolar energy. We haven't tested the orbital moments against measurements.", "The remaining notes are on the crystal's structure and ground state.", "Nearly all the compounds of Ra from which the hull is built are copies of like elements' compounds, so a missing competing phase is likelier than usual.", "In our tests on five chlorides and bromides, the gap in r²SCAN with a U was up to 1.5 eV too narrow. We have tested no fluoride, whose gap may be several eV too narrow.", "r²SCAN+U can choose the wrong magnetic order, or give one to a crystal that really has none."], "caution": "Some of these results are doubtful; see the notes after them.", "values": {"anisotropy_constant_MJ_per_m3": -0.13, "anisotropy_energy_meV_per_magnetic_atom": -0.066, "easy_plane_at_right_angles_to": "c", "direction_is_clear_of_the_known_error": false, "field_that_turns_it_out_of_the_plane_T": 0.45, "spin_magnetisation_T": 0.75, "orbital_moments_μB": {"spins along c": {"Mn": 0.002}, "spins along [1 −1 0]": {"Mn": 0.002}}}, "structure": {"cell": {"a": 5.629, "c": 5.697}, "sites": [["Ra", "1a", 0, 0, 0], ["Mn", "2d", "1/3", "2/3", 0.5], ["F", "6k", 0.3783, 0, 0.2933]], "relaxed_in": "r²SCAN+U (U = 1.7 eV on Mn)", "starting_structure": "a guess, made by putting other elements into another crystal's structure, with its cell estimated from like compounds, by learned potentials and a fit to DFT's volumes"}, "ground_state": {"method": "r²SCAN+U", "program": "dft", "energy_above_hull_meV_per_atom": 29, "magnetic_order": "ferromagnetic", "kind_of_order_is_decided_in_this_method": false}, "notes_on_the_results": {"notes": ["Spin–orbit coupling is added to the collinear state by second variation. In r²SCAN the spin moments within atomic spheres are Mn 4.25, F 0.07 μB. This calculation leaves out the U, so its moments and gap differ from the ground state's. Without spin–orbit coupling, and on a rough k-mesh, the gap is about 2.5 eV.", "The spins come out lying in the plane at right angles to c. Along c they cost 0.066 meV per magnetic atom more, so K = −0.135 MJ/m³. In our tests on insulators semilocal functionals have missed by as much as this K, so which direction is easiest is in some doubt.", "In meV per magnetic atom, the energy along [1 −1 0] less that along c is made of +0.013 from spin–orbit coupling in second variation and −0.078 from the dipolar fields between the atoms (without a sample's shape). Half the change in each element's spin–orbit energy is Ra +0.001, Mn +0.010, F +0.002. That splits what two elements cause together equally between them, and would add up to the first part if second order were exact.", "Orbital moments are means over a site's atoms, projected on orthogonalised (Löwdin) atomic orbitals, in second variation, and positive where parallel to the atom's spin.", "As a magnet it has no easy axis, and so no magnetic hardness.", "The dipolar part is summed over the spin density of the run without spin–orbit coupling. It leaves out each atom's field on itself, taking an atom to be all the points that lie nearest to it. With touching spheres as the atoms, it would be −0.075 meV per magnetic atom, in place of −0.078.", "In its projected form, r²SCAN sees the spin density only along the direction that is being tested, so a tilt of the spins away from that direction has no exchange field.", "The finest k-mesh has 512 points, with a smearing of 0.05 eV. The directions are compared by their free energies at that smearing. The PAW data and the cutoff, of 627 eV, are the defaults of the DFT code.", "The remaining notes are on the crystal's structure and ground state.", "The magnetic order is undecided, since the lowest states are too close to rank with confidence.", "The gap depends on the order: in r²SCAN+U and on the same k-points, another state, with opposed spins and no net moment, has a gap that is 0.24 eV wider."]}, "run_times": {"this_property": ["r²SCAN single point (9 atoms, 4×4×4 k-mesh, spin-polarised): 9 s on 4 vCPUs (Intel Xeon).", "NumPy and SciPy, dipolar sum over the spin density: 6 s on 4 vCPUs (Intel Xeon).", "r²SCAN single point with force-theorem magnetic anisotropy, continued from the converged state (9 atoms, 4×4×4 k-mesh, 8×8×8 k-mesh for the non-self-consistent bands, spin-polarised): 67 s on 4 vCPUs (Intel Xeon).", "Together these used 5.5 vCPU-minutes."]}}